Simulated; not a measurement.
{"formula": "BCl3", "space_group": "P6_3/m", "property": "relaxed structure and formation energy", "method": {"name": "r²SCAN+rVV10", "program": "dft", "known_error": "On crystals of molecules or chains in our tests, it missed measured formation enthalpies by 0.07 eV per atom and volumes by 3% on average. Its competing phases and elements may have used any of our builds. Put on one zero, their energies agreed within 0.13 meV per atom in nine of ten, but about one magnetic run in fifty ended in another state."}, "notes": ["A learned potential took the relaxation's first steps, and DFT finished it. No distortion of lower symmetry was looked for, except any that an order of spins or orbitals brings, so the crystal may be unstable against one.", "The hull is built from a list of measured and predicted phases of these elements, in the same method. Most of those were relaxed by a learned potential and then loosely by DFT, which in a few left the potential's cell as it was.", "The cohesive energy is relative to free atoms, and not to free molecules.", "The formation energy is relative to α-rhombohedral B and Cl₂ molecules.", "Our list of phases has no other structure of this formula, so none was compared.", "In a crystal of molecules, the gap in r²SCAN+rVV10 was typically 35 to 45% narrower than by G₀W₀ in our tests."], "structure": {"cell": {"a": 6.003, "c": 6.356}, "sites": [["B", "2c", "1/3", "2/3", 0.25], ["Cl", "6h", 0.0523, 0.3686, 0.25]], "relaxed_in": "r²SCAN+rVV10", "before_relaxation": {"source": "a measured one from the Crystallography Open Database", "space_group": "P6_3/m", "cell": {"a": 6.08, "c": 6.55}, "sites": [["B", "2c", "1/3", "2/3", 0.25], ["Cl", "6h", 0.0455, 0.3763, 0.25]]}}, "values": {"formation_energy_eV_per_atom": -1.173, "energy_above_hull_meV_per_atom": 0, "cohesive_energy_eV_per_atom": 3.73, "band_gap_eV": 4.94, "gap_is_direct": false, "least_direct_gap_eV": 5.34, "density_g_per_cm3": 1.96, "volume_Å3_per_atom": 24.8, "magnetic_order": "none", "dimensions_of_bonding": 0, "is_polar": false, "nearest_neighbours_Å": {"B–Cl": 1.74}, "neighbours": {"B": "3 Cl at 1.74 Å", "Cl": "1 B at 1.74 Å"}, "lowest_mixture_of_other_formulas": [{"formula": "B2Cl4", "space_group": "Pbca", "share_of_atoms": 0.75, "formation_energy_eV_per_atom": -0.935, "structure_is_from": "the Materials Project"}, {"formula": "Cl2", "space_group": "Cmce", "share_of_atoms": 0.25, "formation_energy_eV_per_atom": -0.207, "structure_is_from": "the Materials Project"}], "energy_above_that_mixture_meV_per_atom": -420}, "measured": ["Measured at an unlisted temperature: a = 6.080 Å and c = 6.550 Å (Atoji and Lipscomb, The Journal of Chemical Physics, 1957; COD 1511048). The relaxed volume is 5.4% smaller. In the measured cell, the relaxed fractional coordinates put every atom within 0.08 Å of its measured place.", "The measured melting point is 166 K (quoted by Bagheri and Komsa, arXiv:2207.07364, 2022).", "Measured on BCl3 (hexagonal, P63): density 1.8 g/cm³ (calculated from unit cell).", "Measured on BCl3 (hexagonal, P63): density 1.8 g/cm³ (calculated from crystal structure).", "Measured: volume 26.21 Å³/atom (diffraction)."], "notes_on_the_results": {"notes": ["Its volume ends 5% smaller than in the measured structure from which it began. The calculation leaves out thermal and zero-point expansion.", "The strongest bonds, judged by their lengths, form separate BCl₃ groups, and the shortest contact between those is Cl–Cl at 3.59 Å.", "No moments survive from a start with parallel spins.", "The band gap is indirect, from K to Γ. The least direct gap lies at a point near k = (0.48, 0, 0.17). Here k is in the reciprocal axes of the conventional cell."]}, "run_times": {"relaxation_and_ground_state": ["r²SCAN+rVV10 single point (8 atoms, 4×4×4 k-mesh, spin-polarised): 10 s on 4 vCPUs (AMD EPYC).", "r²SCAN+rVV10 relaxation, 2 runs (8 atoms, 4×4×4 k-mesh): 4 s (2 steps) and 7 s (7 steps) on 4 vCPUs (AMD EPYC).", "r²SCAN+rVV10 relaxation (8 atoms, 6×6×6 k-mesh, 2 steps): 8 s on 16 vCPUs (AMD EPYC).", "r²SCAN+rVV10 single point with band energies, 3 runs (8 atoms, 4×4×4 k-mesh): from 6 s (bands at 21 k-points) to 11 s (bands at 69 k-points) on 4 vCPUs (AMD EPYC), summing to 26 s.", "Together these used 5.3 vCPU-minutes."]}}